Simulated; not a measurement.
{"formula": "Ca6CuGa5", "space_group": "Cmmm", "property": "Bader charges", "method": {"name": "r²SCAN, with Bader's analysis of the density", "program": "our DFT code", "known_error": "In our tests on over 100 crystals, our DFT code's and VASP's mean charges of an element differed by 0.01 e in the median, and by about 0.3 e at most, in perchlorates, where our DFT code's match a calculation with all the electrons."}, "notes": ["Sites are numbered by element in the order of the structure's list, and are given only where an element's atoms differ by 0.05 e or more.", "A Bader charge is not an oxidation state: in a salt it's usually smaller, and in an alloy it also counts how the atoms share the space.", "Our own script averages the atoms' charges, and gives any maximum of the density on a bond between two like atoms of a non-metal or metalloid to those atoms.", "Electrons between the atoms, as in an electride, count as an atom's unless the density has a maximum there."], "structure": {"cell": {"a": 5.121, "b": 15.378, "c": 7.292}, "sites": [["Ca", "4k", 0, 0, 0.246], ["Ca", "8n", 0, 0.3359, 0.2488], ["Cu", "2b", 0.5, 0, 0], ["Ga", "2c", 0.5, 0, 0.5], ["Ga", "4i", 0, 0.1696, 0], ["Ga", "4j", 0, 0.1682, 0.5]], "relaxed_in": "r²SCAN", "starting_structure": "a calculated one from the Alexandria database"}, "values": {"mean_charges_e": {"Ca": 1.3, "Cu": -1.2, "Ga": -1.32}, "charges_of_unlike_sites_e": {"Ga1": -1.39, "Ga2": -1.33, "Ga3": -1.28}, "mean_basin_volumes_Å3": {"Ca": 14.8, "Cu": 29.9, "Ga": 33.7}}, "ground_state": {"method": "r²SCAN", "program": "our DFT code", "energy_above_hull_meV_per_atom": 80, "magnetic_order": "none"}, "notes_on_the_results": {"notes": ["The remaining notes are on the crystal's structure and ground state.", "The crystal's relaxation began in space group P2/m with 12 atoms in the primitive cell, and ended within 0.03 Å of the higher symmetry of space group Cmmm."]}, "run_times": {"this_property": ["Our DFT code, r²SCAN single point with Bader charges (12 atoms, 300 k-points): 21 s on 16 vCPUs (AMD EPYC)."]}}